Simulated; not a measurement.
{"formula": "PbNiTeO6", "space_group": "P-31c", "property": "relaxed structure and formation energy", "method": {"name": "r²SCAN+U (U = 2.4 eV on Ni)", "program": "dft", "known_error": "On oxides and halides with a U in our tests, it missed measured formation enthalpies by 0.03 eV per atom and volumes by 1% on average. Its competing phases and elements may have used any of our builds. Put on one zero, their energies agreed within 0.13 meV per atom in nine of ten, but about one magnetic run in fifty ended in another state."}, "notes": ["A learned potential took the relaxation's first steps, and DFT finished it. No distortion of lower symmetry was looked for, except any that an order of spins or orbitals brings, so the crystal may be unstable against one.", "The values with spin–orbit coupling rest on a further run, with no atom moved and the spins started along c. All the others leave it out. In our tests on four compounds of Pb, formation energies lay 0.12 eV per atom below measured enthalpies on average without the coupling, and 0.03 below with it.", "The hull is built from a list of measured and predicted phases of these elements, in the same method. Most of those were relaxed by a learned potential and then loosely by DFT, which in a few left the potential's cell as it was.", "The energies of the metals with a U, and of O₂, F₂ and Cl₂, each have a shift that is fitted to measured formation enthalpies.", "The formation energy is relative to fcc Pb, Ni's fitted energy, trigonal Te and O₂'s fitted energy.", "Our list of phases has no other structure of this formula, so none was compared.", "In our tests on oxides of divalent Mn or Ni, the gap in r²SCAN with a U was mostly too narrow, by up to 1.8 eV.", "r²SCAN+U can choose the wrong magnetic order, or give one to a crystal that really has none."], "structure": {"cell": {"a": 5.32, "c": 8.768}, "sites": [["Pb", "2c", "1/3", "2/3", 0.25], ["Ni", "2b", 0, 0, 0], ["Te", "2d", "2/3", "1/3", 0.25], ["O", "12i", 0.0334, 0.3608, 0.6269]], "relaxed_in": "r²SCAN+U (U = 2.4 eV on Ni)", "before_relaxation": {"source": "a calculated one from the Alexandria database", "space_group": "P-31c", "cell": {"a": 5.382, "c": 8.927}, "sites": [["Pb", "2c", "1/3", "2/3", 0.25], ["Ni", "2b", 0, 0, 0], ["Te", "2d", "2/3", "1/3", 0.25], ["O", "12i", 0.0332, 0.3612, 0.6268]]}}, "values": {"formation_energy_eV_per_atom": -1.082, "energy_above_hull_meV_per_atom": 86, "band_gap_eV": 1.27, "gap_is_direct": false, "least_direct_gap_eV": 1.53, "density_g_per_cm3": 7.57, "volume_Å3_per_atom": 11.94, "magnetic_order": "antiferromagnetic", "kind_of_order_is_decided_in_this_method": true, "net_moment_μB_per_formula_unit": 0.0, "formation_energy_with_spin_orbit_eV_per_atom": -1.047, "band_gap_with_spin_orbit_eV": 1.29, "dimensions_of_bonding": 3, "is_polar": false, "nearest_neighbours_Å": {"Te–O": 1.94, "Ni–O": 2.15, "Pb–O": 2.17}, "neighbours": {"Pb": "6 O at 2.17 Å [PbO₆ octahedron, angles 78 to 97°]", "Ni": "6 O at 2.15 Å [NiO₆ octahedron, angles 84 to 96°]", "Te": "6 O at 1.94 Å [TeO₆ octahedron]", "O": "1 Te at 1.94 Å, 1 Ni at 2.15 Å and 1 Pb at 2.17 Å"}, "shortest_distances_of_other_pairs_Å": {"Pb–Ni": 3.77}, "lowest_mixture_of_other_formulas": [{"formula": "Pb2TeO6", "space_group": "P-31c", "share_of_atoms": 0.5, "formation_energy_eV_per_atom": -1.228, "structure_is_by_analogy": true}, {"formula": "Ni3TeO6", "space_group": "R3", "share_of_atoms": 0.278, "formation_energy_eV_per_atom": -1.263, "structure_is_from": "the Materials Project"}, {"formula": "NiTeO4", "space_group": "P2_1/c", "share_of_atoms": 0.167, "formation_energy_eV_per_atom": -1.219, "structure_is_from": "the Materials Project"}, {"formula": "O2", "share_of_atoms": 0.056}], "energy_above_that_mixture_meV_per_atom": 86}, "notes_on_the_results": {"notes": ["Through its 6 O, Pb shares edges with 3 Te, and corners with 6 Ni. Through its 6 O, Ni shares corners with 6 Pb and 6 Te. Through its 6 O, Te shares edges with 3 Pb, and corners with 6 Ni.", "Occupations of the d shells' natural orbitals, out of 1 for each spin, with U = 2.4 eV on Ni: Ni, majority 1.00 × 3, 0.99 × 2 and minority 1.00 × 3, 0.11 × 2.", "The band gap is indirect, from a point near k = (0.65, −0.3, 0.34) to Γ. The least direct gap lies at Γ. Here k is in the reciprocal axes of the conventional cell."]}, "run_times": {"relaxation_and_ground_state": ["The learned potential PET-OMat, first guess at the structure, which DFT may not use (18 atoms): 8 s on 4 vCPUs (Intel Xeon).", "r²SCAN+U single point, 6 runs: from 7 s (18 atoms, 48 k-points, light settings) to 31 s (18 atoms, 48 k-points, spin-polarised) on 4 vCPUs (Intel Xeon), summing to 1.8 min.", "r²SCAN+U single point, 6 runs (spin-polarised): from 7 s (18 atoms, 245 k-points) to 50 s (72 atoms, 16 k-points, light settings) on 16 vCPUs, summing to 1.9 min.", "r²SCAN+U relaxation (18 atoms, 48 k-points, spin-polarised, 6 steps): 8 s on 16 vCPUs (Intel Xeon).", "r²SCAN+U single point with band energies, 3 runs (18 atoms, 245 k-points, spin-polarised): from 16 s (bands at 21 k-points) to 32 s (bands at 73 k-points) on 16 vCPUs (Intel Xeon), summing to 68 s.", "r²SCAN+U single point with band energies (18 atoms, 48 k-points, bands at 10 k-points, spin-polarised): 27 s on 4 vCPUs (Intel Xeon).", "r²SCAN+U+SOC single point with band energies (18 atoms, 48 k-points, bands at 10 k-points): 17 s on 16 vCPUs (Intel Xeon).", "Together these used 64 vCPU-minutes."]}}